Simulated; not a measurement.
{"formula": "Sc8CoSn2", "space_group": "Immm", "property": "a calculation that gave no result", "of": {"calculation": "the spins' linear response", "settings": {"transition": "Curie", "functional": "r2SCAN"}}, "method": {"name": "the spins' linear response, for the crystal as relaxed in r²SCAN", "program": "dft"}, "notes": ["The remaining notes are on the crystal's structure and ground state.", "r²SCAN puts the magnetic metals Cr, Fe and Co too low in energy beside many of their compounds, so one that has been made can seem unstable, most of all where that element is among its competing phases.", "r²SCAN can give a metal moments that are too large, or that the real one lacks, and can choose the wrong order."], "structure": {"cell": {"a": 5.065, "b": 6.464, "c": 14.774}, "sites": [["Sc", "4g", 0, 0.2428, 0], ["Sc", "4i", 0, 0, 0.1899], ["Sc", "8l", 0, 0.2414, 0.3745], ["Co", "2b", 0, 0.5, 0.5], ["Sn", "4j", 0.5, 0, 0.3148]], "relaxed_in": "r²SCAN", "starting_structure": "a calculated one from the Alexandria database"}, "ground_state": {"method": "r²SCAN", "program": "dft", "energy_above_hull_meV_per_atom": 64, "magnetic_order": "ferrimagnetic"}, "notes_on_the_results": {"notes": ["The calculation in r²SCAN gave no ordering temperature. The response couldn't be completed, as happens where a moment dies on the finer mesh or the state is unstable, so there are no values."]}, "run_times": {"this_calculation": ["r²SCAN single point (11 atoms, 72 k-points, spin-polarised, light settings): 11 s on 4 vCPUs (AMD EPYC).", "r²SCAN single point with exchange couplings, stopped by an error (11 atoms, 384 k-points, spin-polarised): 6.1 min on 16 vCPUs (AMD EPYC).", "Together these used 98 vCPU-minutes."]}}